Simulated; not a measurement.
{"material": "amorphous SiO₂/largely crystalline HfO₂ with an oxide layer of 75% B and 25% Nb", "family": "dipole layers between amorphous silica and largely crystalline hafnia", "design": {"dopant": "Nb", "codopant": "B", "share": 75}, "added_cations_1e14_per_cm2": {"B": 5.44, "Nb": 1.81}, "method": "Learned potentials made this structure. NEP89 quenched the two films, and PET-MAD relaxed them, and then, with every mass set to 25 u, melted the middle of the stack at 5000 K, held it at 3200 K for 4.5 ps, cooled it to 1400 K in 9 ps and then to 100 K, and relaxed it. r²SCAN at 500 eV (PAW, Γ point, dipole correction) then relaxed it for up to 12 steps, towards 0.12 eV/Å. Atoms tagged 0 stayed where the potentials put them, and those tagged 2 moved as one body. The undoped stacks' and crystalline oxides' values were calculated beforehand in the DFT code, with the same PAW files. A threshold shift is the vacuum step of a blank, which is the same stack with a layer of HfO₂, less this stack's.", "check_against_measurements": "This method missed its check: for six elements, differences between mean shifts were 0.32 V off, where 0.25 was allowed and predicting no change gives 0.44. That supports a large change's direction, and not its size. The other quantities are unchecked. No measured shift was compared for B. No measured shift was compared for Nb.", "limits": "There is no silicon channel, gate metal or fixed charge, and the layer was put at the interface by hand. The potentials have no explicit long-range electrostatics. PET-MAD's energies favour large dipoles more than r²SCAN's do, so it probably exaggerates differences between layers. The slab's free faces can set its gap. The melt's height is fixed by an assumed volume for each oxide, which the added thickness mostly repeats.", "note": "This is one small glass. Its step scatters from glass to glass by 0.6 to 1.2 V, depending on the layer, so only the mean of many is a prediction. A state's shares are as the DFT code divides it among the atoms, and another division would give other shares.", "zero_of_the_shifts": "The blank only adds HfO₂ to HfO₂, which should shift nothing, yet its vacuum step lies 0.26 ± 0.05 V from that of the stack with no layer, for an unknown cause. So the zero of these shifts is unsure by about that much, and those from the blank were mostly more negative than the measured ones. This layer's mean shift is negative from the blank and positive from the stack with no layer, so the calculation doesn't show which way it moves a threshold.", "threshold_shift_of_all_cells_V": {"mean": -0.099, "standard_error": 0.079, "cells": 126, "mean_from_the_stack_with_no_layer": 0.168}, "r2SCAN": {"vacuum_step_hafnia_less_silica_eV": -1.53, "slab_gap_eV": 3.944, "highest_filled_state_shares": {"O": 0.95, "Si": 0.0, "Hf": 0.04, "Nb": 0.0, "B": 0.01}, "lowest_empty_state_shares": {"O": 0.32, "Si": 0.0, "Hf": 0.12, "Nb": 0.56, "B": 0.01}, "threshold_shift_V": -0.376, "largest_force_left_eV_per_angstrom": 0.048, "dopants": {"B": {"effective_coordination_number": 2.98, "oxygen_bond_angstrom": 1.366, "share_of_its_oxygens_on_Si": 0.27, "share_of_its_oxygens_on_Hf": 0.47}, "Nb": {"effective_coordination_number": 4.11, "oxygen_bond_angstrom": 1.878, "share_of_its_oxygens_on_Si": 0.3, "share_of_its_oxygens_on_Hf": 0.5}}, "Si_O_Si_bridges": 44, "oxygens_on_one_Si": 8, "O_O_bonds": 0}, "structure_from_the_learned_potentials": {"cell_angstrom": [10.5, 10.5, 29.0], "elements": "O O O O O Si O Si O O O O Si O Si O Si O Si O O O O Si O Si Si Si O Si O O O Si O Si Si O Si Si O O Si O O Si O Si O O O O O O O Si Si O O O O Si O O O O O O Si O O Si O Hf O O O O Hf Hf O O Hf O O Hf O O Hf O Hf O O O O O Hf O Hf O O O O O O O Hf O O O Hf Hf Hf O O Hf O Hf Hf O O O Hf Hf Hf O O O O O O Hf Hf Hf O O Hf O O O O O O Hf Nb O O Nb O O B B O O O O O O B O O B B O O B", "tags": "0001011101010110011000000001011011100000001011011100110001011111101111011222212112112211212122221211222212212112211212122211112221121112111112121111111111111111111111", "positions_angstrom": [[1.98, 3.914, 7.928], [7.871, 2.614, 8.046], [5.545, 5.747, 6.55], [4.183, 7.498, 9.426], [4.013, 0.08, 5.97], [2.14, 2.262, 11.294], [4.937, 5.054, 10.725], [1.223, 5.978, 11.356], [9.98, 6.447, 5.168], [8.591, 9.51, 11.906], [4.756, 4.007, 8.318], [7.197, 1.269, 12.082], [0.583, 4.335, 8.658], [6.142, 8.868, 10.508], [3.287, 8.058, 10.67], [0.914, 9.46, 8.908], [7.845, 2.907, 6.431], [0.925, 3.196, 11.802], [2.057, 10.464, 9.475], [8.814, 4.104, 5.91], [8.344, 1.584, 5.596], [6.611, 7.559, 8.227], [1.002, 4.284, 5.514], [5.262, 9.753, 6.586], [1.362, 9.98, 6.394], [8.335, 0.04, 6.118], [10.143, 5.045, 6.009], [8.539, 0.55, 11.478], [5.351, 8.254, 5.963], [5.757, 5.31, 12.11], [7.146, 8.316, 15.529], [2.798, 0.661, 8.222], [9.46, 3.681, 13.386], [5.816, 8.18, 11.959], [5.003, 2.239, 13.039], [9.176, 7.733, 5.807], [5.084, 4.227, 6.748], [10.095, 8.07, 7.103], [2.203, 3.553, 6.34], [0.196, 9.522, 7.459], [6.27, 3.27, 6.18], [4.989, 9.603, 8.173], [6.2, 2.507, 11.962], [9.394, 0.018, 7.373], [8.63, 0.89, 9.878], [4.608, 3.696, 9.893], [2.123, 1.965, 6.035], [3.19, 5.582, 13.765], [8.636, 10.457, 14.618], [5.682, 2.579, 10.415], [6.756, 10.362, 6.457], [8.835, 9.25, 5.189], [1.87, 7.347, 10.798], [4.201, 7.926, 12.004], [10.26, 2.956, 8.83], [2.582, 0.539, 6.622], [6.294, 7.138, 6.68], [3.059, 9.637, 10.416], [7.734, 7.048, 5.999], [4.755, 5.454, 13.36], [9.77, 1.301, 12.216], [9.847, 2.899, 12.043], [8.826, 3.277, 10.792], [2.303, 5.391, 12.421], [1.448, 1.138, 10.373], [10.331, 5.324, 7.611], [3.169, 3.137, 10.404], [0.863, 5.12, 10.035], [8.834, 2.42, 9.354], [6.694, 4.01, 12.372], [3.7, 4.014, 5.932], [5.516, 8.386, 9.097], [8.47, 4.773, 19.904], [1.738, 7.282, 22.304], [5.235, 0.599, 23.832], [10.487, 0.912, 22.005], [5.234, 3.406, 23.77], [4.97, 4.579, 19.689], [8.738, 2.031, 22.299], [3.035, 9.641, 19.444], [0.048, 6.22, 18.81], [1.735, 0.599, 23.827], [3.39, 2.947, 19.625], [6.273, 9.072, 13.2], [5.239, 8.659, 23.778], [5.238, 7.283, 22.308], [5.0, 7.711, 15.972], [0.983, 10.098, 19.444], [3.488, 9.947, 23.403], [2.907, 8.91, 17.587], [10.489, 9.949, 23.401], [8.663, 5.668, 16.533], [3.487, 0.913, 22.012], [8.738, 5.846, 23.829], [5.233, 5.845, 23.831], [6.991, 8.691, 21.826], [10.42, 1.52, 19.115], [10.487, 6.165, 22.009], [6.778, 8.4, 19.627], [6.758, 2.538, 18.141], [1.736, 5.845, 23.825], [3.487, 6.166, 22.009], [1.734, 3.406, 23.764], [6.987, 6.167, 22.016], [1.203, 6.746, 16.567], [3.481, 3.435, 21.814], [10.485, 4.695, 23.394], [5.126, 7.298, 20.266], [10.487, 8.686, 21.823], [8.686, 7.77, 20.26], [10.437, 4.603, 19.978], [3.483, 4.696, 23.395], [5.236, 2.031, 22.302], [7.391, 10.054, 18.362], [2.817, 1.482, 12.554], [6.989, 9.949, 23.407], [5.507, 10.051, 16.035], [1.736, 2.031, 22.296], [6.879, 6.434, 16.478], [1.74, 8.657, 23.773], [8.736, 3.407, 23.768], [10.482, 3.437, 21.811], [4.267, 3.672, 16.162], [6.836, 3.687, 19.724], [10.481, 8.177, 19.464], [2.049, 7.637, 20.04], [6.985, 3.44, 21.816], [6.987, 0.916, 22.018], [8.739, 8.658, 23.781], [2.134, 4.76, 19.983], [3.547, 0.988, 18.71], [6.985, 4.696, 23.4], [5.638, 0.915, 18.329], [3.591, 6.083, 19.649], [8.888, 2.04, 20.191], [8.742, 0.6, 23.829], [10.466, 5.163, 16.864], [1.624, 2.139, 20.201], [5.312, 2.064, 20.156], [9.397, 0.697, 17.662], [0.054, 3.5, 18.331], [3.496, 8.689, 21.822], [3.245, 3.52, 17.754], [8.738, 7.285, 22.309], [2.92, 7.386, 16.453], [2.912, 6.981, 14.533], [9.405, 7.571, 13.952], [8.186, 9.055, 13.77], [6.565, 6.713, 12.011], [4.876, 1.698, 16.273], [10.185, 4.182, 14.427], [8.739, 10.045, 17.909], [2.994, 4.357, 14.828], [5.79, 4.825, 16.245], [0.032, 3.598, 15.573], [10.491, 5.555, 14.417], [9.411, 8.855, 17.945], [4.047, 0.523, 14.342], [10.076, 6.503, 13.489], [5.158, 9.714, 19.434], [10.364, 6.33, 12.164], [5.84, 8.727, 15.745], [3.951, 1.408, 13.285], [6.737, 7.022, 18.265], [3.629, 6.187, 17.649], [4.802, 0.593, 15.469]]}, "structure_after_r2SCAN": {"cell_angstrom": [10.5, 10.5, 29.0], "elements": "O O O O O Si O Si O O O O Si O Si O Si O Si O O O O Si O Si Si Si O Si O O O Si O Si Si O Si Si O O Si O O Si O Si O O O O O O O Si Si O O O O Si O O O O O O Si O O Si O Hf O O O O Hf Hf O O Hf O O Hf O O Hf O Hf O O O O O Hf O Hf O O O O O O O Hf O O O Hf Hf Hf O O Hf O Hf Hf O O O Hf Hf Hf O O O O O O Hf Hf Hf O O Hf O O O O O O Hf Nb O O Nb O O B B O O O O O O B O O B B O O B", "tags": "0001011101010110011000000001011011100000001011011100110001011111101111011222212112112211212122221211222212212112211212122211112221121112111112121111111111111111111111", "positions_angstrom": [[1.98, 3.914, 7.928], [7.871, 2.614, 8.046], [5.545, 5.747, 6.55], [4.137, 7.509, 9.404], [4.013, 0.08, 5.97], [2.063, 2.291, 11.254], [4.875, 5.055, 10.74], [1.172, 5.99, 11.35], [9.98, 6.447, 5.168], [8.517, 9.504, 11.965], [4.756, 4.007, 8.318], [7.138, 1.266, 12.06], [0.583, 4.335, 8.658], [6.104, 8.825, 10.512], [3.238, 8.064, 10.652], [0.914, 9.46, 8.908], [7.845, 2.907, 6.431], [0.845, 3.2, 11.79], [2.041, 10.477, 9.473], [8.814, 4.104, 5.91], [8.344, 1.584, 5.596], [6.611, 7.559, 8.227], [1.002, 4.284, 5.514], [5.262, 9.753, 6.586], [1.362, 9.98, 6.394], [8.335, 0.04, 6.118], [10.143, 5.045, 6.009], [8.485, 0.531, 11.497], [5.351, 8.254, 5.963], [5.669, 5.298, 12.141], [6.895, 8.133, 15.451], [2.798, 0.661, 8.222], [9.331, 3.689, 13.337], [5.746, 8.159, 11.96], [4.942, 2.172, 13.055], [9.176, 7.733, 5.807], [5.084, 4.227, 6.748], [10.095, 8.07, 7.103], [2.203, 3.553, 6.34], [0.196, 9.522, 7.459], [6.27, 3.27, 6.18], [4.989, 9.603, 8.173], [6.122, 2.486, 11.973], [9.394, 0.018, 7.373], [8.628, 0.874, 9.893], [4.552, 3.703, 9.89], [2.123, 1.965, 6.035], [3.077, 5.496, 13.755], [8.47, 10.402, 14.688], [5.592, 2.567, 10.432], [6.756, 10.362, 6.457], [8.835, 9.25, 5.189], [1.821, 7.357, 10.79], [4.137, 7.897, 11.99], [10.26, 2.956, 8.83], [2.582, 0.539, 6.622], [6.294, 7.138, 6.68], [3.034, 9.652, 10.426], [7.734, 7.048, 5.999], [4.662, 5.459, 13.395], [9.702, 1.301, 12.239], [9.772, 2.894, 12.026], [8.769, 3.272, 10.765], [2.26, 5.352, 12.37], [1.392, 1.154, 10.335], [10.331, 5.324, 7.611], [3.091, 3.174, 10.37], [0.818, 5.13, 10.032], [8.833, 2.401, 9.347], [6.596, 3.99, 12.402], [3.7, 4.014, 5.932], [5.493, 8.371, 9.089], [8.001, 4.604, 19.919], [1.257, 7.131, 22.302], [4.754, 0.448, 23.83], [10.006, 0.762, 22.004], [4.753, 3.255, 23.768], [4.483, 4.435, 19.731], [8.257, 1.881, 22.297], [2.582, 9.51, 19.439], [-0.427, 6.071, 18.818], [1.254, 0.449, 23.825], [2.917, 2.808, 19.611], [6.17, 9.084, 13.183], [4.758, 8.508, 23.776], [4.758, 7.132, 22.306], [4.737, 7.58, 15.982], [0.516, 9.945, 19.414], [3.007, 9.797, 23.401], [2.567, 8.797, 17.574], [10.008, 9.799, 23.4], [8.329, 5.556, 16.442], [3.006, 0.763, 22.01], [8.257, 5.696, 23.827], [4.752, 5.695, 23.83], [6.51, 8.54, 21.825], [9.958, 1.375, 19.071], [10.006, 6.015, 22.008], [6.31, 8.233, 19.628], [6.281, 2.398, 18.163], [1.255, 5.695, 23.823], [3.006, 6.016, 22.007], [1.253, 3.256, 23.762], [6.506, 6.016, 22.014], [0.923, 6.617, 16.642], [3.0, 3.285, 21.812], [10.004, 4.544, 23.392], [4.662, 7.146, 20.257], [10.006, 8.536, 21.822], [8.217, 7.634, 20.264], [9.97, 4.436, 19.966], [3.002, 4.545, 23.394], [4.755, 1.881, 22.301], [6.913, 9.88, 18.365], [2.74, 1.513, 12.502], [6.508, 9.798, 23.406], [5.282, 9.895, 15.928], [1.255, 1.88, 22.294], [6.525, 6.282, 16.479], [1.26, 8.506, 23.771], [8.255, 3.257, 23.766], [10.001, 3.286, 21.809], [3.972, 3.478, 16.181], [6.345, 3.567, 19.732], [10.008, 8.032, 19.459], [1.582, 7.492, 20.024], [6.504, 3.29, 21.815], [6.506, 0.766, 22.016], [8.258, 8.508, 23.779], [1.669, 4.608, 19.936], [3.082, 0.851, 18.713], [6.504, 4.546, 23.399], [5.19, 0.768, 18.36], [3.121, 5.948, 19.642], [8.447, 1.868, 20.182], [8.261, 0.449, 23.827], [10.113, 5.068, 16.863], [1.14, 2.002, 20.194], [4.839, 1.922, 20.165], [8.897, 0.543, 17.655], [-0.402, 3.364, 18.305], [3.015, 8.539, 21.82], [2.871, 3.385, 17.73], [8.258, 7.135, 22.307], [2.63, 7.261, 16.465], [2.664, 6.845, 14.556], [9.401, 7.624, 13.965], [8.062, 9.005, 13.818], [6.497, 6.694, 12.067], [4.508, 1.485, 16.301], [10.02, 4.155, 14.412], [8.26, 9.883, 17.904], [2.863, 4.215, 14.743], [5.475, 4.64, 16.317], [-0.172, 3.531, 15.553], [10.308, 5.529, 14.446], [8.943, 8.698, 17.937], [3.893, 0.434, 14.244], [10.006, 6.512, 13.511], [4.694, 9.573, 19.472], [10.336, 6.335, 12.194], [5.601, 8.571, 15.681], [3.858, 1.367, 13.234], [6.375, 6.845, 18.275], [3.343, 6.067, 17.658], [4.562, 0.435, 15.419]]}, "run_times": ["melt and quench of 2 cells with the learned potential PET-MAD, 64 runs (166 atoms): 2,622 to 7,358 s each on 4 vCPUs (AMD EPYC, Intel Xeon).", "r²SCAN relaxation, 128 runs (166 atoms): 108 to 1,376 s each on 16 vCPUs (AMD EPYC, Intel Xeon).", "HSE06 single point, 4 runs (166 atoms): 600 to 848 s each on 16 vCPUs (AMD EPYC, Intel Xeon)."]}